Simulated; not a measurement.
{"formula": "CsMgAsO4·6H2O", "space_group": "F-43m", "property": "orbital make-up of the electronic states", "method": {"name": "r²SCAN, with Löwdin's projections of the states", "program": "our DFT code", "known_error": "In our tests on 61 crystals, our DFT code and VASP agreed within 0.05 eV on a centre and 1 point on a share nine times in ten, but another choice of orbitals often changes a share by 10 to 60% of itself, and typically moves a centre by 0.1 eV, or by 0.3 for an early metal's d and 0.7 for a metal's p."}, "notes": ["Our DFT code projects the states on free atoms' orbitals, made orthogonal by Löwdin's method, and our own script averages over energy, so counts and shares are approximate.", "A shell's centre is the mean energy of the middle 80% of its filled states, over all its element's atoms, and its marks are the means around their 10% and 90% points. Its count includes its share of the bonds, so a formally empty shell has one too.", "What a shell has below the lowest energy that is counted, as in the 2s bands of N, O and F, is left out, so its count can be short.", "Energies are from the valence-band top, and states are counted down to −12 eV, or −17 for Cs 5p and As 4s. A shell may have gaps between its marks, so its centre is a mean and needn't be a level. Weight in a distant band can pull a mark far out, and the centre too.", "The shares of the highest filled and the lowest empty state are means over any states that are degenerate with them. Those within 0.3 eV can differ, since a flatter band nearby can outweigh that state.", "The empty d shell of Cs isn't projected on, so the other atoms' shares take in part of that weight.", "These states are calculated without spin–orbit coupling, which would split Cs 5p.", "The remaining notes are on the crystal's structure and ground state.", "The gap in r²SCAN is typically 20 to 30% too narrow, by our tests."], "caution": "Some of these results are doubtful; see the notes after them.", "values": {"filled_shells": {"Cs 5p": {"electrons_per_atom": 6.0, "centre_eV": -6.28, "lower_mark_eV": -6.3, "upper_mark_eV": -6.2}, "H 1s": {"electrons_per_atom": 0.4, "centre_eV": -6.41, "lower_mark_eV": -7.4, "upper_mark_eV": -3.6}, "As 4s": {"electrons_per_atom": 0.5, "centre_eV": -7.75, "lower_mark_eV": -8.1, "upper_mark_eV": -6.0}, "As 4p": {"electrons_per_atom": 1.2, "centre_eV": -3.67, "lower_mark_eV": -5.5, "upper_mark_eV": -2.6}, "O 2p": {"electrons_per_atom": 5.1, "centre_eV": -2.57, "lower_mark_eV": -6.8, "upper_mark_eV": -0.4}}, "shares_within_0.3_eV_of_the_valence_band_top_percent": {"O 2p": 98, "H 1s": 1, "the rest": 1}, "shares_within_0.3_eV_of_the_conduction_band_bottom_percent": {"H 1s": 16, "O 2p": 11, "As 4s": 10, "the rest": 62}, "shares_of_the_highest_filled_state_percent": {"O 2p": 99, "the rest": 1}, "shares_of_the_lowest_empty_state_percent": {"H 1s": 15, "As 4s": 9, "O 2p": 9, "the rest": 66}}, "structure": {"cell": {"a": 10.169}, "sites": [["Cs", "4a", 0, 0, 0], ["Mg", "4c", 0.25, 0.25, 0.25], ["H", "48h", 0.1938, 0.1938, 0.5102], ["As", "4b", 0.5, 0.5, 0.5], ["O", "16e", 0.5961, 0.5961, 0.5961], ["O", "24g", 0.0462, 0.25, 0.25]], "relaxed_in": "r²SCAN", "starting_structure": "a measured one from the Crystallography Open Database"}, "ground_state": {"method": "r²SCAN", "program": "our DFT code", "energy_above_hull_meV_per_atom": 0, "magnetic_order": "none"}, "notes_on_the_results": {"notes": ["The highest energy at which Cs 5p holds most of the states is −6.23 eV, and the next band begins 1.20 eV above that.", "The rest of the states lies in shells that aren't named, such as most elements' outer s, or in no orbital, as between the atoms. At the conduction-band bottom it is so large that the named shells are a poor description. Most metals' empty p shells aren't projected on, so their neighbours' counts and shares take in part of that weight."]}, "run_times": {"this_property": ["Our DFT code, r²SCAN single point with density of states (25 atoms, 5×5×5 k-mesh, 10×10×10 k-mesh for the density of states): 13 s on 16 vCPUs (AMD EPYC)."]}}